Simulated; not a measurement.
{"film": "amorphous In–Ga oxide (In:Ga = 1:1)", "defect": "one F in place of an O", "series": "F atoms in place of O in amorphous In–Ga oxide (In:Ga = 1:1), from site to site", "method": "Plane-wave PAW DFT in our DFT code, at the one k-point (¼, ¼, ¼) and at the film's own fixed lattice. r²SCAN found the structures, with the middle of a smooth cutoff at 330 eV in the searches and then at 540 eV. HSE06, DD-PBE0 and HISS are single points at those structures, at 510 eV. DD-PBE0 has 1/ε∞ = 0.275 of exact exchange, by the film's calculated ε∞, and HISS is a double range-separated hybrid. An even number of electrons was relaxed without spin, and then tested for a lower magnetic state in r²SCAN, but not in the hybrids. \"HSE06, relaxed\" is no single point, but has each structure converged again in HSE06. At each charge DFT relaxed starting structures about the site. Where a first round of those gave a form of the wanted sort, with an even number of electrons, a learned potential proposed more. The lowest form of that sort was taken, which needn't be the lowest in the cell. Where hops were searched, it then settled, step by step, into any lower minimum that it reaches with its charge kept, either over less than 0.2 eV or, if that minimum is no hop away, by a way no higher than its lowest hop. The film wasn't annealed about it. At +1 it's the ion F⁻ at the chosen O's site, or within 2.5 Å of it. At −1, r²SCAN searched for a form that traps two further electrons on metals, of which one lies within 4.2 Å of that site or of the ion. Where there is none, or the level (+1/−1) lies over the conduction edge, it's a shallow donor as far as this search shows, and any such trap is at most metastable. Its starts had the ion at or beside its site, so that form and level are for an ion that has had no time to diffuse away. Parting into a neutral vacancy and a distant ion is often lower, and is estimated apart, where both were calculated. That adds the vacancy's formation energy to that of the added ion that is its cell's lowest in r²SCAN, with no interaction or barrier. Charge 0 wasn't searched, since all three traps of one electron that we tested gave it to the band in a larger cell. A formation energy has the Fermi level at the same method's conduction edge, counts F from ½F₂ and O from ½O₂ at rest, and has Kumagai and Oba's correction for a charge's images. A level (q/q′) is the Fermi level at which those charges' lowest forms tie. Unless they say otherwise, levels are counted from the same method's conduction edge in the perfect cell, with its atoms at rest, so a positive one is in the band. The valence edge is that cell's highest filled level, and a level under it means that the holes would rather be in the band. Two charges' forms may lie at different places, and what is calculated from both then includes the energy of that move. The edges are from a 2×2×2 mesh through Γ. Electrons that spread over more than a quarter of the atoms are the band's, and give no value. Atoms' charges and spins, lengths and harmonic wavenumbers are r²SCAN's, the last with all but the defect's own atoms held. A free energy adds the ideal gases, those atoms' modes and an O₂'s spin states, less the chosen O's three modes for each O of the film that those atoms include or replace, and no other change in the film's vibrations or edges. To see whether the glass itself had relaxed, each of r²SCAN's forms was undone and relaxed, which can miss a gain. A form one hop away wasn't, and may include one. It's the end of a hop that was recorded, and others may end lower. In, Ga and Zn count as bonded to O, F or N within 2.65, 2.35 and 2.5 Å, and to Cl within 0.35 more. Two anions are bonded within 2.1 Å, or 2.3 with Cl. A metal's count of O leaves out an added O₂. Its bond to O is broken or made if it passes that length by 0.15 Å on both sides. Coordinates are in Å from the middle of the defect's anions, or from the O that has most of a lone hole, as are a form's distances to the chosen site and to other forms. The film's change leaves out any atom that is added or taken out, with its bonds.", "film's_making": "The film is modelled by 8 cubic, periodic and stoichiometric cells of 180 atoms, with no surface and no hydrogen of their own. A learned potential cooled each from a melt, at 10 K/ps from 1,900 to 700 K, at no pressure. r²SCAN relaxed the cells to zero pressure, though a cube keeps a shear stress of about 1 GPa, and aged them: it put a vacancy (neutral, and +2) or a proton at each O, or a hydride beside each metal atom, relaxed, undid that and relaxed again, and kept any form that was over 0.04 eV lower with no O–O or metal–metal bond. A wider search can still find lower ones. A sputtered or ALD film isn't made so, and its structure may differ.", "known_errors": "At 30 sites of ten such defects in three compositions, r²SCAN's search was repeated with up to twice the starts and other random shakes. Of their 55 forms, 51 kept their energy within 0.05 eV. The other four differed by 0.3 to 0.5 eV (20 to 35% of r²SCAN's mean gap), two each way, so a search can miss a lower form. The two that fell were among the five traps beside F or Cl, so the level (+1/−1) may well be too high, there by 0.15 eV. In cells four times as large, relaxed again in r²SCAN at the lower cutoff and with no new search, 55 formation energies moved by 0.13 eV, and 39 levels by 0.12 (root mean squares; both about 9% of that gap). Those of charged added O, of two holes and of two trapped electrons moved by up to 0.5. At the same structures, 16 r²SCAN levels differed in VASP by 0.04 eV, and 47 formation energies by 0.08 (root mean squares; 3 and 6% of that gap). From each method's conduction edge, 27 two-electron levels of added O, and of N, F or Cl in an O's place, lay on average 0.60 eV higher in r²SCAN than in the RPA with G₀W₀'s edge, and 0.42 higher in HSE06 (20 and 14% of G₀W₀'s gap). DD-PBE0's and HISS's differed from the RPA's by 2 and 4% of it (root mean squares).", "lab_check": "No energy or level of this defect in an amorphous film was compared with a measurement, so those and their trends with composition are unchecked. In crystals, the enthalpies of making ZnF₂ and GaF₃ from their metals' oxides and F₂, with O₂ given off, were compared with measured ones, at 298 K and with r²SCAN's harmonic modes. HSE06's were 2.5% off (0.05 eV for each F; a root mean square), within our bar of 0.2 eV, r²SCAN's and DD-PBE0's 3%, and HISS's 6%. In crystalline In₂O₃ and ZnO, r²SCAN's search found no form that traps further electrons. That agrees with measured films of In₂O₃ and (Mg,Zn)O, in which F is a shallow donor, though most of their F gives no carrier. HSE06's gap of amorphous InGaZnO₄ is 21% under measured ones, and DD-PBE0's and HISS's are 8 to 9% over.", "cell": {"atoms": "In36 Ga36 O108", "side_Å": 13.31, "film's_density_g/cm³": 6.02}, "site": "cell 4, site 131 (In2Ga), an O that was chosen at random, apart from its cell's others", "that_O_in_the_perfect_film": {"its_metals_(and_how_many_O_each_has)": "Ga at 1.83 Å (4 O), In at 2.09 Å (5 O), In at 2.10 Å (6 O)", "Bader_charge_e": -1.29, "electron's_potential_energy_over_the_mean_at_O_eV": 0.13, "atoms_within_3.5_Å_of_it_xyz": "O 0.00 0.00 0.00; Ga 0.07 1.11 -1.46; In 0.84 0.70 1.78; In -1.60 -1.18 0.65; O -0.91 -0.24 2.64; O 2.60 1.05 0.70; O 1.59 0.66 -2.41; O -2.97 -0.02 -0.51; O -0.25 2.89 -1.04; O -1.15 0.69 -2.80; O -0.21 2.46 2.18; O 2.79 -1.72 -0.69; O -1.55 -2.94 -0.57"}, "cell's_gap_eV": {"r²SCAN": 1.42, "HSE06": 2.5, "DD-PBE0": 3.45, "HISS": 3.5, "HSE06, relaxed": 2.54}, "calculated_static_permittivity_in_the_correction": 12.9, "charges": [{"charge": "+1", "starting_structures": "24", "it_is": "a fluoride ion", "its_anions": [{"atom": "F", "its_metals_(and_how_many_O_each_has)": "In at 2.12 Å (5 O), In at 2.15 Å (5 O)", "Bader_charge_e": -0.77}], "from_the_chosen_site_Å": 0.82, "film's_change": {"furthest_move": "O by 1.66 Å", "move_over_0.5_Å": "10 O, 3 In and 1 Ga", "bonds_broken": "7 In–O and 1 Ga–O", "bonds_made": "6 In–O and 2 Ga–O"}, "atoms_within_3.5_Å_xyz": "F 0.00 0.00 0.00; In -1.98 -0.62 0.45; In 0.33 1.66 1.32; O -1.34 0.44 2.28; O -0.72 2.65 -0.46; O 2.45 -1.02 -0.94; O 2.21 1.74 0.44; O -1.84 -2.37 -0.76; O -0.41 -0.83 -2.97; O -1.22 -2.42 1.74; Ga -0.15 2.45 -2.17; Ga 3.27 0.50 -0.40; O 1.33 1.52 -2.67; In 1.67 -0.61 -2.84; O -3.27 0.58 -0.73", "its_own_atoms'_wavenumbers_cm⁻¹": [378, 344, 156], "formation_energy_eV": {"r²SCAN": -1.21, "HSE06": -0.96, "DD-PBE0": -0.57, "HISS": -0.6, "HSE06, relaxed": -0.94}, "of_which_the_images'_correction_in_r²SCAN_eV": 0.05, "to_add_for_a_free_energy_eV": {"against": "1 bar of F₂ and 0.2 bar of O₂"}}, {"charge": "−1", "starting_structures": "40, of which 28 shared their charge with a band, or had no bond to hold it", "it_is": "a fluoride ion, with two electrons trapped near it", "its_anions": [{"atom": "F", "its_metals_(and_how_many_O_each_has)": "In at 2.35 Å (4 O), In at 2.35 Å (5 O), In at 2.55 Å (5 O)", "Bader_charge_e": -0.82}], "trapped_electrons": {"of_the_highest_filled_level": "Ga with 3 O has 24% (and gains 0.71 e), In with 4 O has 14% (and gains 0.37 e)", "closest_of_those_metals": "Ga–In at 2.85 Å, against 3.36 in the perfect film"}, "from_the_chosen_site_Å": 2.23, "film's_change": {"furthest_move": "O by 0.86 Å", "move_over_0.5_Å": "2 O", "bonds_broken": "2 In–O and 1 Ga–O", "bonds_made": "1 In–O"}, "atoms_within_3.5_Å_xyz": "F 0.00 0.00 0.00; In -0.20 2.32 0.32; In -0.50 -2.28 -0.25; In -2.50 0.41 -0.31; O -1.99 -1.43 1.00; O -1.89 1.40 1.52; O 1.99 -0.07 -2.01; O -2.19 -1.26 -1.63; O 0.48 -0.69 2.96; O 2.56 0.24 1.86; Ga 1.94 -1.61 1.96; O 1.73 2.65 -0.47; In -1.60 -0.42 2.76; O 0.60 -2.93 1.54; Ga 1.28 0.97 2.97; O 0.71 -2.79 -1.81; Ga 2.75 1.46 -1.42", "its_own_atoms'_wavenumbers_cm⁻¹": [256, 195, 130], "trapped_electrons'_Kohn–Sham_level_from_the_conduction_edge_eV": {"r²SCAN": -0.54, "HSE06": -1.09, "DD-PBE0": -1.93, "HISS": -1.6, "HSE06, relaxed": -1.15}, "formation_energy_eV": {"r²SCAN": 0.86, "HSE06": 0.74, "DD-PBE0": 0.37, "HISS": 0.58, "HSE06, relaxed": 0.7}, "of_which_the_images'_correction_in_r²SCAN_eV": 0.12, "to_add_for_a_free_energy_eV": {"against": "1 bar of F₂ and 0.2 bar of O₂", "100 °C": -0.11}}], "between_the_charges'_forms_in_r²SCAN_Å": {"+1 and −1": 1.5}, "levels_from_the_conduction_edge_eV": {"(+1/−1)": {"r²SCAN": 1.03, "HSE06": 0.85, "DD-PBE0": 0.47, "HISS": 0.59, "HSE06, relaxed": 0.82}}, "stablest_of_these_charges_at_the_conduction_edge,_before_any_hop": {"r²SCAN": "+1", "HSE06": "+1", "DD-PBE0": "+1", "HISS": "+1", "HSE06, relaxed": "+1"}, "those_methods_agree_on_it": true, "formation_energy_of_this_site's_bare_vacancy,_before_any_settling_elsewhere,_by_charge_eV": {"+2": {"r²SCAN": 3.04, "HSE06": 3.3, "DD-PBE0": 4.15, "HISS": 4.47, "HSE06, relaxed": 3.36}, "0": {"r²SCAN": 4.06, "HSE06": 3.92, "DD-PBE0": 3.99, "HISS": 4.41}}, "energy_of_filling_it_from_½F₂,_with_electrons_at_the_conduction_edge_eV": {"from charge 0 to +1": {"r²SCAN": -5.27, "HSE06": -4.88, "DD-PBE0": -4.56, "HISS": -5.01}, "from charge +2 to +1": {"r²SCAN": -4.25, "HSE06": -4.25, "DD-PBE0": -4.72, "HISS": -5.06, "HSE06, relaxed": -4.3}}, "if_it_parts_into_that_vacancy_and_a_distant_ion": {"added_ions_compared_in_this_cell": 2, "formation_energy_of_the_lowest_at_−1_eV": {"r²SCAN": -3.12, "HSE06": -3.06, "DD-PBE0": -3.51, "HISS": -3.72, "HSE06, relaxed": -3.09}, "its_sum_with_the_neutral_vacancy's_eV": {"r²SCAN": 0.95, "HSE06": 0.86, "DD-PBE0": 0.48, "HISS": 0.7}, "that_sum_over_the_searched_form_at_−1_eV": {"r²SCAN": 0.09, "HSE06": 0.11, "DD-PBE0": 0.11, "HISS": 0.12}, "level_(+1/−1)_with_that_sum,_from_the_conduction_edge_eV": {"r²SCAN": 1.08, "HSE06": 0.91, "DD-PBE0": 0.52, "HISS": 0.65}}, "notes": ["At charge +1, this is the form into which it settled while its hops were searched, 0.37 eV under the first search's lowest in r²SCAN. ", "At charge −1, in r²SCAN, the highest filled level lies within 0.55 eV of the conduction edge, so in a larger cell the band may take its electrons.", "At charge −1 the ion lies 2.2 Å from its site, so that form may be better seen as an added ion near a neutral vacancy.", "At charge +1, the film doesn't go back once the defect is undone, but in r²SCAN stays 0.08 eV over where it began.", "In r²SCAN, HSE06, DD-PBE0, HISS and relaxed HSE06 it's a shallow donor here, unless the ion can leave its site behind, and this form at −1 is at most metastable."], "note_on_the_runs": "A run of rough relaxations has up to four, with the time of all and the steps of the longest.", "run_times": ["rough r²SCAN relaxations of a search, in our DFT code, 29 runs (180 atoms): 102 to 1,942 s each on 4 vCPUs (AMD EPYC, Intel Xeon).", "relaxations with a learned potential, and not DFT (180 atoms): 6 s on one shared H100.", "r²SCAN relaxation and single point, in our DFT code, 4 runs (180 atoms): 275 to 657 s each on 8 vCPUs (AMD EPYC, AMD EPYC 9755, Intel Xeon).", "single points in HSE06, DD-PBE0, HISS, with the search for lower states, in our DFT code, 3 runs (180 atoms): 41 to 59 s each on one H100.", "HSE06 relaxation and single point, in our DFT code, 3 runs (180 atoms): 24 to 33 s each on one H100.", "r²SCAN force constants by finite differences, in our DFT code, 4 runs (180 atoms): 215 to 539 s each on 8 vCPUs (AMD EPYC, AMD EPYC 9755).", "the molecule F₂ in each method, with its modes, in our DFT code (2 atoms): 213 s on 8 vCPUs (Intel Xeon).", "the molecule O₂ in each method, in our DFT code (2 atoms): 256 s on 8 vCPUs (AMD EPYC).", "rough r²SCAN relaxations of a search, in our DFT code (180 atoms): 12 s on one H200.", "r²SCAN relaxation and single point, in our DFT code (180 atoms): 20 s on one H200.", "single points in HSE06, DD-PBE0, HISS, with the search for lower states, in our DFT code (180 atoms): 39 s on one H200.", "HSE06 relaxation and single point, in our DFT code (180 atoms): 21 s on one H200.", "single points in r²SCAN, HSE06, DD-PBE0, HISS, with the search for lower states, in our DFT code (180 atoms): 140 s on one H200.", "single points in HSE06, with the search for lower states, in our DFT code (180 atoms): 45 s on one H200."]}